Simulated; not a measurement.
{"step": "Al(CH3CH(CH2)CH3)Br* → Al(CH3CH(CH2)CH3)* + Br*", "abbreviations": {"CH3CH(CH2)CH3": "isobutyl, C4H9"}, "face": "D0₂₃-ZrAl₃(110)", "about": "Part of a network of reactions for the thermal atomic layer deposition of ZrAl3 on itself. The slab was cut from the crystal at rev-vdW-DF2's lattice (a = 4.007, c = 17.296 Å), and is 8.6 Å thick, with its lowest 57% of atoms held and Al outermost. In rev-vdW-DF2 it had the lowest surface energy of 26 endings of 5 low-index faces that aren't polar, each in its smallest cell, at chemical potentials midway between those of the film's equilibria with its two neighbouring solids. In rev-vdW-DF2's tests of this slab with Cl, CO and an adatom, a finer k-mesh than the energies' moved an energy of adsorption by up to 0.03 eV (1.9%), a wider cell (where the site was the same) by 0.01 eV (0.7%), and more held layers by 0.05 eV (3.6%), where the percentages are of those energies' mean size. The film is taken to be this form of the crystal, though it may grow in another, or be amorphous.", "method": "Plane-wave PAW DFT in our DFT code. rev-vdW-DF2 made the structures and vibrations, from starts that learned potentials proposed, and r²SCAN+rVV10, optB88-vdW and RPBE are single points on those structures. optB88-vdW is close kin to rev-vdW-DF2, so their agreement shows little, and RPBE has no dispersion, so it binds large fragments too weakly. A star marks what is adsorbed. Each fragment is alone in its cell on a clean face, where a film that grows is crowded and rough. Energies are electronic, with no zero-point energy unless they say so. The slab is Al66Zr18, with its lowest 48 atoms held, in a cell of 1.47 nm² by 27.5 Å, with a dipole correction. Its k-mesh is 2×2 shifted for structures and 3×3 shifted for energies, which are extrapolated from a Gaussian smearing of 0.2 eV. Each energy had a search for lower electronic states. rev-vdW-DF2's also tested for a magnet, and the other methods have spin only where it found one. Wavenumbers are with the slab held still, so by the reduced mass the stretch of a bond to one of its atoms is too low, by up to about half where that atom is much the lighter. Reactants and products are each at their lowest found, and apart, from runs that aren't among those timed here. Atoms count as bonded within 1.22 times the sum of their covalent radii plus 0.1 Å, and hollows of different stacking aren't told apart.", "search": "The learned potential PET-MAD began 18 scans and 40 guesses with the bonds half made, and refined the lowest, which it also tried at 24 other places. Another learned potential climbed from 32 copies of the lowest tops. DFT tried 4 of the lowest paths, and a lower one may exist. Moves between sites and conformers are taken to be faster than the step. One calculator jumped between all these structures, which is the likely cause of any warning on its trajectory's energy.", "known_errors": ["Against 15 barriers of small molecules on Ru, Rh, Ir and NiAl, derived from measurements (three are those of functionals that match molecular beams, one of them RPBE), the mean absolute error was 0.41 eV (46% of the mean size) in rev-vdW-DF2, 0.50 (55%) in r²SCAN+rVV10, 0.35 (39%) in optB88-vdW and 0.16 (18%) in RPBE. On average rev-vdW-DF2 put the 7 from the gas 0.56 eV (77%) too low, the 5 splittings on the surface 0.29 eV (31%) too low and the 3 recombinations 0.28 eV (22%) too high. In rev-vdW-DF2, 29 differences between them of over 0.2 eV (0.87 on average) were 58% off, and 86% had the right sign. So rev-vdW-DF2 missed our pass mark (0.2 eV and 25%, with differences under 50% off and 85% right in sign). RPBE met it. Trends between faces are barely tested. No measured case had a halogen, a precursor or a large ligand, or was on Mo or a silicide.", "In all 26 whole reactions that were checked against tabulated enthalpies (of metal halides, carbonyls and RuO₄), all four methods put the way from the gaseous precursor to the film too far uphill, by a mean 1.6 to 1.9 eV a molecule (47% to 57% of the mean size). Their spread doesn't show this error, and how it's shared among the steps is unknown.", "A random 162 steps were searched again on PET-MAD alone, about three times as hard and from another seed. In rev-vdW-DF2 its top was over 0.1 eV lower (about 14% of a typical barrier) in 24, and that much higher in 11. Only 10 of the lower ones were converged saddles that lead to the products, and those were at most 0.5 eV lower.", "As a test of the program alone, VASP made r²SCAN+rVV10 single points on the same structures for 1099 steps of smaller fragments without spin. Its barriers differed from our DFT code's by a mean 0.004 eV (0.6% of their mean size), and by at most 0.03."], "outcome": "The top is a saddle that was converged on DFT's forces, with a negative curvature along its mode. DFT relaxations from its two sides gave the structures before and after it. Those could stop at 0.05 eV/Å, so either may be a shelf and no true minimum.", "top_above_the_reactants_eV": {"rev-vdW-DF2": 0.11, "r²SCAN+rVV10": 0.11, "optB88-vdW": 0.11, "RPBE": 0.11, "range": "0.00 eV, 0% of their mean size (0.00 eV without RPBE)"}, "reaction_energy_eV": {"rev-vdW-DF2": -0.01, "r²SCAN+rVV10": -0.01, "optB88-vdW": 0.02, "RPBE": -0.09, "range": "0.11 eV, of values near zero (0.03 eV without RPBE)", "signs": "too near zero to tell"}, "rates": {"about": "By transition-state theory, at kT/h over the highest in free energy of the top and the two sides, with no tunnelling, diffusion or count of equivalent paths. Where two fragments meet, a constant is per site, and is to be multiplied by both coverages. The adsorbate's atoms vibrate harmonically on a rigid slab, with imaginary modes and those under 50 cm⁻¹ raised to that, which understates the entropy of what is loosely bound.", "°C": [200, 300, 400], "forward": {"rev-vdW-DF2_zero_point_change_to_the_top_eV": 0.01, "rev-vdW-DF2_prefactor_over_the_top_at_300_°C_per_s": "1.3e+12", "log10_rate_constant_per_s": {"rev-vdW-DF2": [10.9, 11.1, 11.3], "r²SCAN+rVV10": [10.9, 11.1, 11.3], "optB88-vdW": [10.9, 11.1, 11.2], "RPBE": [10.8, 11.0, 11.2], "range": [0.1, 0.1, 0.1], "range_without_RPBE": [0.0, 0.0, 0.1]}}, "backward": {"rev-vdW-DF2_zero_point_change_to_the_top_eV": 0.0, "rev-vdW-DF2_prefactor_over_the_top_at_300_°C_per_s": "1.1e+12", "log10_rate_constant_per_s": {"rev-vdW-DF2": [10.8, 11.0, 11.2], "r²SCAN+rVV10": [10.8, 11.0, 11.2], "optB88-vdW": [11.0, 11.2, 11.3], "RPBE": [9.8, 10.2, 10.5], "range": [1.2, 1.0, 0.8], "range_without_RPBE": [0.2, 0.2, 0.1]}}}, "in_rev-vdW-DF2": {"apart": {"Al(CH3CH(CH2)CH3)Br*": "Al to 4 Al and 1 Zr; Br to 1 Al", "Al(CH3CH(CH2)CH3)*": "Al to 4 Al and 1 Zr", "Br*": "Br to 2 Al"}, "along_the_path": {"before": {"eV_against_the_top_on_the_structures_mesh": -0.02, "parting_Al1–Br2_Å": 2.65, "bonded": "Al to 4 Al and 1 Zr; Br to 1 Al"}, "top": {"eV_against_the_top_on_the_structures_mesh": 0.0, "parting_Al1–Br2_Å": 3.0, "bonded": "Al to 4 Al and 1 Zr; Br to 1 Al"}, "after": {"eV_against_the_top_on_the_structures_mesh": -0.13, "parting_Al1–Br2_Å": 3.92, "bonded": "Al to 4 Al and 1 Zr; Br to 2 Al"}}, "at_the_top": {"bonds_to_the_slab_Å": {"Al1–Zr(s)": [2.74], "Al1–Al(s)": [2.93, 2.98, 2.99, 3.03], "Br2–Al(s)": [2.45]}, "own_bonds_Å": {"Al1–Br2": 3.0, "Al1–C3": 1.99, "C3–C6": 1.54, "C6–C8": 1.53, "C6–C12": 1.53}, "bader_charge_e": -0.72, "bader_charges_e": {"Al1": 0.77, "Br2": -0.78, "C3": -0.68, "C6": 0.09, "C8": 0.02, "C12": 0.01}, "work_function_eV": {"clean": 4.21, "with_it": 4.2}, "d_band_centre_of_the_bonded_atoms_when_clean_eV": 1.24, "largest_move_of_a_slab_atom_Å": 0.11, "wavenumbers_cm-1": "35i 37 42 56 66 89 109 135 160 163 211 249 275 345 366 478 576 650 786 894 940 944 994 1003 1148 1159 1179 1283 1311 1345 1362 1386 1420 1433 1436 1448 2870 2884 2897 2902 2953 2965 2973 2994 3009", "structure_Å": "Al1 0.00 0.00 1.26; Br2 2.78 0.13 2.38; C3 -0.77 0.17 3.09; H4 -0.02 0.73 3.69; H5 -1.65 0.84 3.00; C6 -1.18 -1.12 3.83; H7 -1.52 -0.83 4.84; C8 0.00 -2.08 4.00; H9 -0.30 -2.97 4.59; H10 0.36 -2.44 3.02; H11 0.85 -1.60 4.51; C12 -2.35 -1.81 3.13; H13 -2.07 -2.14 2.11; H14 -3.22 -1.14 3.04; H15 -2.68 -2.71 3.68; Zr(s) 0.11 -0.12 -1.47; Al(s) 2.59 -0.65 0.06; Al(s) 0.63 -2.65 0.02; Al(s) -2.53 0.43 -0.34; Al(s) -0.47 2.50 -0.29"}}, "run_times": ["a search for a fragment's poses with the learned potential PET-MAD (99 atoms): 786 s on 16 vCPUs (AMD EPYC).", "a search for a step's saddles with the learned potential PET-MAD (99 atoms): 683 s on 16 vCPUs (AMD EPYC).", "rev-vdW-DF2 search for a saddle and its ends in our DFT code, with the learned potential PET-MAD choosing the steps, 2 runs (99 atoms): 337 to 636 s each on 16 vCPUs (AMD EPYC, Intel Xeon).", "rev-vdW-DF2 relaxation of a slab in our DFT code (84 atoms): 34 s on 16 vCPUs (Intel Xeon).", "rev-vdW-DF2 single point on a slab in our DFT code, with a search for lower electronic states, 3 runs (84 to 99 atoms): 20 to 343 s each on 16 vCPUs (AMD EPYC).", "r²SCAN+rVV10 single point on a slab in our DFT code, with a search for lower electronic states, 2 runs (84 to 99 atoms): 112 to 129 s each on 16 vCPUs (AMD EPYC).", "optB88-vdW single point on a slab in our DFT code, with a search for lower electronic states, 2 runs (84 to 99 atoms): 71 to 151 s each on 16 vCPUs (AMD EPYC, Intel Xeon).", "RPBE single point on a slab in our DFT code, with a search for lower electronic states, 2 runs (84 to 99 atoms): 30 to 70 s each on 16 vCPUs (AMD EPYC, Intel Xeon).", "searches for saddles and their ends with a learned potential, and not DFT (99 atoms): 25 s on one shared H100.", "rev-vdW-DF2 force constants of an adsorbate by finite differences in our DFT code, 3 runs (99 atoms): 446 to 583 s each on 16 vCPUs (AMD EPYC, Intel Xeon)."]}